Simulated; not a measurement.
{"material": "RuAl(110) on VC(110) (rock salt structure)", "family": "metal films on conducting carbides and nitrides", "design": {"metal": "RuAl(110)", "substrate": "VC(110)"}, "interface": "RuAl(110) on VC(110) (rock salt structure)", "metal_structure": "caesium chloride", "model": "A clean film on a clean face, at 0 K. It is strained to a common cell with at least six of its atoms to a layer, and never to a smaller one or a multiple of that, even where the two lattices match, so it usually meets the face at many different sites. The work of adhesion is the work to part them, or twice the metal's surface energy if that is less. The contact angle follows from it by the Young–Dupré equation.", "method": "r²SCAN+rVV10 with PAW at 450 eV, in the DFT code. The learned potential PET-MAD searched for the face's reconstruction and the film's placing, and DFT relaxed the lowest that it found, with the ceramic's lower half held and the film's outer layers rigid. There is no dipole correction. The ceramic's surface energy is that of the lowest reconstruction that PET-MAD found in short searches of the face's smallest cell and of larger ones, by r²SCAN+rVV10, with its own PAW datasets and a smooth cutoff centred on 390 eV. It was relaxed on the slab's top, and the underside's share was taken off, so that the value is for a slab with it on both faces. A longer search might lower it. Each material's crystal, the ceramic's surface energy, the metal's and an insulator's band edges were calculated once beforehand, and aren't among this design's timed runs. The crystals and edges are from the DFT code, and a surface energy whose method isn't given above is from the DFT code.", "check_against_measurements": {"summary": "The work of adhesion was compared with published wetting, mostly read at second hand (Samsonov 1980, Xiao 1996, Nicholas 1998, Frage 2002, and others). Nearly all is of liquid drops, whose works were divided by 0.78, the median ratio of the liquids' measured tensions to the calculated surface energies. Only six pairs on these crystals were scored, too few for a verdict. Changes between Ag, Cu, Co and Ni on TiN were 0.89 J/m² off, against 1.68 for predicting none. The one change of substrate was 2.7 J/m² off, against a single doubtful angle for Co on ZrN, so the least change is supported only for a change of metal. On TiN and TiC, Ag, Cu, Co and Sn came out 0.5 to 1.2 J/m² too high. Pairs that reacted in the laboratory or were disputed were left out, though some are allowed here, such as Co on TiC. The angle was not scored, and the height is unchecked. Those six are all on the rock salt structure. Two that were found later, Cu on Mo₂C and Ag on Ti₂SnC, were missed by 0.1 and 0.2 J/m². The second was calculated to wet fully, so its value is just twice silver's surface energy. The other structures are unchecked, as are films of Sb, Bi and compounds.", "properties": {"work of adhesion": {"bar": "missed, with an error in a change of 1.30 J/m² where at most 0.45 was allowed, on 4 independent changes where 8 were needed", "least_change_taken_as_resolved": "1.5 J/m²"}}}, "warnings": ["The film is perfectly ordered, and none of its elements is let gather at a face. Its contact angle is only formal."], "caution": "Some of these results are doubtful; see the notes after them.", "work_of_adhesion_J_per_m2": null, "work_to_part_J_per_m2": null, "work_to_part_before_sides_relax_J_per_m2": null, "work_to_part_by_PET_MAD_J_per_m2": null, "given_back_as_sides_relax_J_per_m2": null, "contact_angle_degrees": null, "metal_surface_energy_J_per_m2": 2.7, "ceramic_surface_energy_mean_of_both_faces_J_per_m2": 3.3, "first_layer_above_highest_ceramic_atom_angstrom": 1.61, "first_layer_to_nearest_ceramic_atom": {"Al–C": {"least_angstrom": 2.07, "mean_angstrom": 2.44, "film_atoms": 3, "film_atoms_near_the_least": 2, "near_means_within_angstrom": 0.35}, "Al–V": {"least_angstrom": 2.61, "mean_angstrom": 2.7, "film_atoms": 3, "film_atoms_near_the_least": 3, "near_means_within_angstrom": 0.35}, "Ru–C": {"least_angstrom": 1.95, "mean_angstrom": 2.14, "film_atoms": 3, "film_atoms_near_the_least": 3, "near_means_within_angstrom": 0.35}, "Ru–V": {"least_angstrom": 2.41, "mean_angstrom": 2.58, "film_atoms": 3, "film_atoms_near_the_least": 2, "near_means_within_angstrom": 0.35}}, "in_the_top_angstrom_of_a_cell_of_the_bare_face": "1 C and 1 V, for the reconstruction under the film", "area_angstrom2": 36.3, "film_principal_strains": [-0.0171, -0.0171], "angle_as_laid_between_film_shortest_in_plane_bond_and_face_shortest_repeat_degrees": 15.8, "k_mesh": [5, 4, 1], "crystals": ["RuAl is indexed in Pm-3m, with a = 2.977 Å, as DFT relaxed it. It started from the Crystallography Open Database's entry 1527371, which PET-MAD relaxed first."], "structure_relaxed_by_PET_MAD": {"cell_angstrom": [[2.926, 4.138, 0.0], [-5.852, 4.138, 0.0], [0.0, 0.0, 26.819]], "elements": ["C", "C", "C", "V", "V", "V", "C", "C", "C", "V", "V", "V", "C", "C", "C", "V", "V", "V", "C", "C", "C", "V", "V", "V", "C", "C", "C", "V", "V", "V", "C", "C", "C", "V", "V", "V", "Al", "Al", "Al", "Ru", "Ru", "Ru", "Al", "Al", "Al", "Ru", "Ru", "Ru", "Al", "Al", "Al", "Ru", "Ru", "Ru", "Al", "Al", "Al", "Ru", "Ru", "Ru"], "positions_angstrom": [[-2.925, 6.21, 5.5], [0.002, 2.072, 5.5], [-2.925, 2.072, 5.5], [-2.925, 4.139, 5.727], [-5.851, 4.139, 5.727], [0.001, 4.139, 5.727], [-1.462, 4.14, 6.979], [-4.389, 4.14, 6.979], [1.464, 4.14, 6.979], [-1.462, 6.209, 6.954], [-4.388, 6.209, 6.954], [-1.462, 2.07, 6.954], [-2.926, 6.207, 8.469], [-0.0, 2.069, 8.469], [-2.926, 2.069, 8.469], [-2.926, 4.138, 8.469], [0.0, 0.0, 8.469], [-0.0, 4.138, 8.469], [-1.478, 4.133, 9.934], [-4.403, 4.14, 9.944], [1.469, 4.134, 9.948], [-1.468, 6.232, 9.917], [1.454, 2.076, 9.948], [-1.472, 2.037, 9.933], [-2.929, 6.19, 11.408], [0.005, 2.091, 11.431], [-2.907, 2.054, 11.434], [-2.998, 4.12, 11.419], [-5.849, 4.132, 11.425], [-0.082, 4.151, 11.288], [-1.398, 4.15, 12.859], [-4.395, 4.125, 13.072], [1.891, 4.024, 13.378], [-1.475, 6.142, 12.69], [-4.374, 6.191, 12.742], [-1.411, 2.218, 12.738], [3.663, 7.607, 15.012], [-0.129, 6.305, 15.096], [4.788, 4.959, 15.031], [3.291, 2.959, 14.745], [2.247, 5.51, 14.873], [1.333, 8.39, 14.835], [2.772, 4.223, 17.106], [1.787, 6.977, 17.091], [0.821, 9.785, 17.068], [4.231, 6.305, 17.068], [0.322, 4.905, 17.087], [-0.636, 7.703, 17.072], [3.745, 7.681, 19.214], [-0.157, 6.302, 19.214], [4.72, 4.922, 19.214], [3.257, 2.853, 19.214], [2.282, 5.612, 19.214], [1.306, 8.371, 19.214], [2.769, 4.233, 21.319], [1.794, 6.992, 21.319], [0.818, 9.75, 21.319], [4.232, 6.302, 21.319], [0.331, 4.922, 21.319], [-0.645, 7.681, 21.319]]}, "structure_relaxed_by_DFT": {"cell_angstrom": [[2.926, 4.138, 0.0], [-5.852, 4.138, 0.0], [0.0, 0.0, 26.819]], "elements": ["C", "C", "C", "V", "V", "V", "C", "C", "C", "V", "V", "V", "C", "C", "C", "V", "V", "V", "C", "C", "C", "V", "V", "V", "C", "C", "C", "V", "V", "V", "C", "C", "C", "V", "V", "V", "Al", "Al", "Al", "Ru", "Ru", "Ru", "Al", "Al", "Al", "Ru", "Ru", "Ru", "Al", "Al", "Al", "Ru", "Ru", "Ru", "Al", "Al", "Al", "Ru", "Ru", "Ru"], "positions_angstrom": [[-2.925, 6.21, 5.5], [0.002, 2.072, 5.5], [-2.925, 2.072, 5.5], [-2.925, 4.139, 5.727], [-5.851, 4.139, 5.727], [0.001, 4.139, 5.727], [-1.462, 4.14, 6.979], [-4.389, 4.14, 6.979], [1.464, 4.14, 6.979], [-1.462, 6.209, 6.954], [-4.388, 6.209, 6.954], [-1.462, 2.07, 6.954], [-2.926, 6.207, 8.469], [0.0, 2.069, 8.469], [-2.926, 2.069, 8.469], [-2.926, 4.138, 8.469], [0.0, 0.0, 8.469], [0.0, 4.138, 8.469], [-1.469, 4.14, 9.925], [-4.405, 4.141, 9.927], [1.465, 4.146, 9.93], [-1.474, 6.226, 9.906], [1.458, 2.082, 9.938], [-1.469, 2.049, 9.928], [-2.937, 6.203, 11.394], [-0.003, 2.091, 11.407], [-2.924, 2.071, 11.403], [-2.984, 4.136, 11.402], [-5.87, 4.123, 11.443], [-0.049, 4.16, 11.313], [-1.418, 4.155, 12.817], [-4.438, 4.141, 13.049], [1.748, 4.094, 13.267], [-1.484, 6.16, 12.664], [-4.399, 6.198, 12.704], [-1.444, 2.179, 12.708], [3.601, 7.633, 14.933], [-0.182, 6.339, 15.044], [4.731, 5.011, 14.999], [3.251, 3.006, 14.694], [2.197, 5.527, 14.867], [1.268, 8.434, 14.749], [2.734, 4.251, 17.07], [1.735, 6.996, 17.043], [0.769, 9.839, 17.028], [4.177, 6.35, 17.002], [0.26, 4.927, 17.024], [-0.664, 7.744, 17.013], [3.701, 7.714, 19.151], [-0.2, 6.335, 19.151], [4.677, 4.955, 19.151], [3.214, 2.886, 19.151], [2.238, 5.645, 19.151], [1.263, 8.404, 19.151], [2.726, 4.266, 21.256], [1.75, 7.025, 21.256], [0.775, 9.783, 21.256], [4.189, 6.335, 21.256], [0.288, 4.955, 21.256], [-0.688, 7.714, 21.256]]}, "notes_on_the_results": {"warnings": ["The ceramic's top, from which the height is taken, is at its highest C, and 0.37 Å above the bare face's. Of the atoms in its outer 1 Å, 2 of 3 C have risen by 0.15 to 0.37 Å. The rest have kept their heights within 0.1 Å.", "The film wasn't laid on the reconstruction whose surface energy is given, but on a costlier one. On the lower one its height, its structure and any barrier could differ a good deal."], "why_null": "Values of work_of_adhesion_J_per_m2, work_to_part_J_per_m2, work_to_part_before_sides_relax_J_per_m2, work_to_part_by_PET_MAD_J_per_m2, given_back_as_sides_relax_J_per_m2 and contact_angle_degrees that aren't known to be sound are left out."}, "run_times": ["search of a film's placings with PET-MAD (60 atoms): 31 s on 16 vCPUs (Intel Xeon).", "r²SCAN+rVV10 relaxation of a slab, 5 runs (24 to 60 atoms): 34 to 111 s each on 16 vCPUs (AMD EPYC, Intel Xeon)."]}